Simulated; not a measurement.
{"formula": "RbKCo2Br6", "space_group": "C2/c", "property": "relaxed structure and formation energy", "method": {"name": "r²SCAN+U+rVV10 (U = 2.3 eV on Co)", "program": "dft", "known_error": "On oxides and halides with a U in our tests, it missed measured formation enthalpies by 0.03 eV per atom and volumes by 2% on average. Its competing phases and elements may have used any of our builds. Put on one zero, their energies agreed within 0.13 meV per atom in nine of ten, but about one magnetic run in fifty ended in another state."}, "notes": ["A learned potential took the relaxation's first steps, and DFT finished it. No distortion of lower symmetry was looked for, except any that an order of spins or orbitals brings, so the crystal may be unstable against one.", "The hull is built from a list of measured and predicted phases of these elements, in the same method. Most of those were relaxed by a learned potential and then loosely by DFT, which in a few left the potential's cell as it was.", "The energies of the metals with a U, and of O₂, F₂ and Cl₂, each have a shift that is fitted to measured formation enthalpies.", "A label such as Br1 counts that element's sites, in the structure's order.", "The formation energy is relative to bcc Rb, bcc K, Co's fitted energy and solid Br₂.", "Our list of phases has no other structure of this formula, so none was compared.", "In our tests on five chlorides and bromides, the gap in r²SCAN with a U was up to 1.5 eV too narrow.", "r²SCAN+U+rVV10 can choose the wrong magnetic order, or give one to a crystal that really has none."], "caution": "Some of these results are doubtful; see the notes after them.", "values": {"formation_energy_eV_per_atom": -1.169, "energy_above_hull_meV_per_atom": 47, "band_gap_eV": 3.03, "gap_is_direct": true, "least_direct_gap_eV": 3.03, "density_g_per_cm3": 3.56, "volume_Å3_per_atom": 33.69, "magnetic_order": "antiferromagnetic", "kind_of_order_is_decided_in_this_method": true, "net_moment_μB_per_formula_unit": 0.0, "dimensions_of_bonding": 3, "is_polar": false, "nearest_neighbours_Å": {"Co–Br": 2.37, "K–Br": 3.13, "Rb–Br": 3.41}, "neighbours": {"Rb": "8 Br at 3.41 to 3.65 Å", "K": "6 Br (2 at 3.13, 2 at 3.17 and 2 at 3.19 Å) [KBr₆ octahedron, angles 76 to 114°]", "Co": "4 Br at 2.37 to 2.50 Å [CoBr₄ tetrahedron, angles 103 to 115°]", "Br1": "1 Co at 2.38 Å, 2 K at 3.17 and 3.19 Å and 1 Rb at 3.53 Å", "Br2": "1 Co at 2.37 Å, 1 K at 3.13 Å and 1 Rb at 3.41 Å", "Br3": "2 Co at 2.49 and 2.50 Å (123° apart) and 2 Rb at 3.63 and 3.65 Å"}, "lowest_mixture_of_other_formulas": [{"formula": "RbKCoBr4", "space_group": "P2_1/m", "share_of_atoms": 0.7, "formation_energy_eV_per_atom": -1.446, "structure_is_from": "Alexandria"}, {"formula": "CoBr2", "space_group": "P-3m1", "share_of_atoms": 0.3, "formation_energy_eV_per_atom": -0.679, "structure_is_from": "the Materials Project"}], "energy_above_that_mixture_meV_per_atom": 47}, "structure": {"cell": {"a": 14.519, "b": 12.748, "c": 7.571, "beta": 105.9}, "sites": [["Rb", "4e", 0, 0.1816, 0.25], ["K", "4e", 0, 0.6083, 0.25], ["Co", "8f", 0.2123, 0.0864, 0.7448], ["Br", "8f", 0.1176, 0.4118, 0.1687], ["Br", "8f", 0.1593, 0.2585, 0.6498], ["Br", "8f", 0.1378, 0.039, -0.0051]], "relaxed_in": "r²SCAN+U+rVV10 (U = 2.3 eV on Co)", "before_relaxation": {"source": "a calculated one from the Alexandria database", "space_group": "C2/c", "cell": {"a": 14.466, "b": 14.023, "c": 7.525, "beta": 103.04}, "sites": [["Rb", "4e", 0, 0.1806, 0.25], ["K", "4e", 0, 0.6039, 0.25], ["Co", "8f", 0.2133, 0.081, 0.7571], ["Br", "8f", 0.1186, 0.409, 0.1776], ["Br", "8f", 0.1465, 0.2315, 0.6635], ["Br", "8f", 0.1511, 0.0389, 0.0265]]}}, "notes_on_the_results": {"notes": ["The crystal's relaxation moved far from the starting structure.", "Through its 4 Br, Co shares corners with 2 Co (Co–Br–Co 123°). That count leaves out Rb and K.", "Occupations of the d shells' natural orbitals, out of 1 for each spin, with U = 2.3 eV on Co: Co, majority 1.00 × 5 and minority 1.00, 0.99, 0.14, 0.11, 0.09.", "The electrons with a U may settle in several states, and this is the lowest that a search found in this cell.", "The band gap is direct, at the zone-boundary point k = (0.5, 0.5, 0). Here k is in the reciprocal axes of the conventional cell."]}, "run_times": {"relaxation_and_ground_state": ["The learned potential PET-OMat, first guess at the structure, which DFT may not use (20 atoms): 11 s on 4 vCPUs (Intel Xeon).", "r²SCAN+U+rVV10 single point, 24 runs (spin-polarised): from 12 s (20 atoms, 30 k-points, light settings) to 85 s (20 atoms, 60 k-points) on 16 vCPUs, summing to 10 min.", "r²SCAN+U+rVV10 single point (20 atoms, 12 k-points, light settings): 21 s on 4 vCPUs (Intel Xeon).", "r²SCAN+U+rVV10 search for the lowest filling of the orbitals, 2 runs (20 atoms, 4 k-points, spin-polarised, light settings): 1.9 to 7.8 min each on 4 vCPUs (Intel Xeon).", "r²SCAN+U+rVV10 relaxation, 2 runs (20 atoms, spin-polarised): 28 s (18 k-points, 2 steps) and 30 s (12 k-points, 9 steps) on 16 vCPUs.", "r²SCAN+U+rVV10 single point with band energies, 2 runs (20 atoms, 60 k-points, spin-polarised): 71 s (bands at 48 k-points) and 88 s (bands at 96 k-points) on 16 vCPUs (Intel Xeon).", "Together these used 4.3 vCPU-hours."]}}